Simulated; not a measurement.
{"series": "one dangling bond's passivants (at H172, a dangling bond on N, backed by two Si) in a stack of Si₃N₄ on the polar faces of GaN, by the passivant", "what_changes": "the passivant", "about": "These values are gathered from the members' own records, and the series may have further members that aren't given here. A pair of members is compared in the methods that have both. The methods disagree on it if two put it in opposite orders, each by more than any stated margin, and it's otherwise too close to tell if one is within that margin. Signs are counted likewise. A percentage is null where the mean size is within the margin. Agreement between methods doesn't show that they're right.", "quantities": [{"quantity": "the binding energy against the free atoms or radicals, in eV, with the Fermi level at mid-gap in GaN", "methods_and_checks": ["Plane-wave PAW DFT, with waves that fade out about a cutoff of 510 eV and end at 561, the one k-point (¼, ¼, ¼) and 0.01 eV of Gaussian smearing. The meta-GGA r²SCAN and the screened hybrid HSE06 each relaxed all the atoms, at a fixed lattice. The learned potential PET-MAD proposed the forms. Each defect is in its lowest held charge, and a group such as OH is whole unless a note says otherwise. A layer's band edges are calculated apart, in the same functional on a k-mesh, and lined up by the potential at its inner atoms. They are the bulk material's, and lack a thin layer's confinement, though a monolayer's are those of the lone sheet. A crystal's have r²SCAN's shift from spin–orbit coupling, which nothing else has, and a glass's lie in the tails of its bands. Against 10 measured activation energies of H₂'s reaction with dangling bonds and of the H's loss, with zero-point terms, HSE06 was 0.35 eV off on average (16% of their size). That missed our marks, but beat predicting no change between like cases. The others' mean misses were: HISS 0.36 eV (17%), r²SCAN 0.39 eV (18%). At the Si and Ge of a channel, its barriers counted from H₂ in the gas were on average 0.33 eV too low (21%), and its energies to free an H atom 0.48 eV too high (18%). Some of the measured barriers count from H₂ dissolved in the oxide, which could move that first error by 0.1 eV (6%) either way. Those are all in Si, SiGe, SiC or SiO₂, and no other material's, passivant's or step's energy was checked. r²SCAN's anharmonic X–H stretches were on average 2.6% from 12 measured ones, some of them on free surfaces. That failed our check, as it did no better between like cases than predicting no change. Against 10 measured levels of dangling bonds at Si and SiC under SiO₂, HSE06 was 0.58 eV off on average (28% of the gap). That failed our check, as it did no better between like cases than predicting no change. On Si its +1/0 levels were on average 0.31 eV too low (28%), and its 0/−1 levels 0.13 eV too high (12%). On SiC those of a C adatom over a second-layer C, which may not be the measured centre, were 2.01 eV too high (62%). On the hollow site, which was tried afterwards, its +1/0 level was 0.43 eV too low (13%), and its 0/−1 level 0.92 eV too high (28%). Against 46 measured levels of main-group defects in bulk crystals, placed in the middle of such stacks' channels, HSE06 gave a value for 43, and was 0.13 eV off on average (7% of the gap). That missed our marks, but beat predicting no change between like cases. Against 24 measured levels of transition metals placed likewise, HSE06 was 0.18 eV off on average (13% of the gap). That passed our check. Against 9 measured levels in insulators, which are less surely assigned, HSE06 gave a value for 7, and was 0.54 eV off on average (8% of the insulator's calculated gap), mostly too low. That missed our marks, but beat predicting no change between like cases. Against 36 measured valence offsets at insulators, HSE06 was 0.73 eV off on average (36% of their size), mostly too low. That missed our marks, but beat predicting no change between like cases. HSE06's isotropic hyperfine couplings were a median of 22% from 9 measured ones. That missed our marks, but beat predicting no change between like cases. For Si₃N₄ on the polar faces of GaN, the HSE06 barrier for holes from amorphous Si₃N₄ into GaN, at its (0001) face, is 0.10 eV (23%) over the median of 4 laboratories' measurements, which span 1.6 eV. For Si₃N₄ on the polar faces of GaN, the HSE06 barrier for holes from GaN into amorphous Si₃N₄, at its (000-1) face, is 0.51 eV (11% of the latter layer's calculated gap) under the median of 2 laboratories' measurements. At the nitride's K centre (a dangling bond on Si with three N behind it), HSE06 had the neutral's spin on that Si, as measured, at 6 of 6 sites, and the measured negative U at 2 of 6 sites (with no value at 1). The mean of its two levels was 1.22 eV too low (27% of the gap). This is no independent check. "], "members": [{"member": "F", "note": "At mid-gap HSE06 has the charge 0 when bare, and −2 with the passivant. The stack was built round an H atom at this site, so a larger passivant may have less room than one that was there as the insulator grew. In HSE06's charge +1 the passivant has left the defect's own atoms, and bonds to Si216. In HSE06's charge 0 the passivant has left the defect's own atoms, and bonds to Si216. In HSE06's charge −1 the passivant has left the defect's own atoms, and bonds to Si216. In HSE06's charge −2 the passivant has left the defect's own atoms, and bonds to Si216. Bare: In HSE06's charge +1 every held start rebonded, so that the defect left the site at which it was made, or spread into the glass. A level to a charge that stayed includes that rearrangement, which needn't be undone when the carrier returns. Bare: In HSE06's charge +1 the defect's rebonding has left Si221 short of a bond, about 4 Å away and 1.0 Å into the amorphous Si₃N₄ from interface 2, the N face, (000-1), of GaN under Si₃N₄. A carrier on such an atom counts as staying at the defect, but the place given and the model of the images don't follow it there. With the passivant: In HSE06's charge +1, 0, −1 and −2 every held start rebonded, so that the defect left the site at which it was made, or spread into the glass. With the passivant: In HSE06's charge −2 one of the stack's own H atoms has left its bond (N155–H156), which makes another defect. Its energy and levels include that reaction.", "HSE06": 4.64, "HISS": 4.83, "r²SCAN": 5.03}, {"member": "H", "note": "At the valence edge the capped site is only metastable, as HSE06 puts it 2.56 eV over the bare defect and a separate proton. The energies given are the capped site's, and no form with the H as a proton beside the bare defect is counted. Bare: In HSE06's charge +1 every held start rebonded, so that the defect left the site at which it was made, or spread into the glass. A level to a charge that stayed includes that rearrangement, which needn't be undone when the carrier returns. Bare: In HSE06's charge +1 the defect's rebonding has left Si221 short of a bond, about 4 Å away and 1.0 Å into the amorphous Si₃N₄ from interface 2, the N face, (000-1), of GaN under Si₃N₄. A carrier on such an atom counts as staying at the defect, but the place given and the model of the images don't follow it there. ", "HSE06": 4.42, "HISS": 4.51, "r²SCAN": 4.26}], "agreement": {"margin": 0.05, "all methods": {"on_each_member's_sign": {"agree": 2, "disagree": 0}, "on_each_pair's_order": {"agree": 1, "disagree": 0}}, "HISS against HSE06": {"on_each_member's_sign": {"agree": 2, "disagree": 0}, "on_each_pair's_order": {"agree": 1, "disagree": 0}, "mean_difference": 0.14, "mean_absolute_difference_as_percent_of_the_mean_size": 3.1, "mean_absolute_difference_in_changes_between_members_as_percent_of_their_mean_size": 45.5}, "r²SCAN against HSE06": {"on_each_member's_sign": {"agree": 2, "disagree": 0}, "on_each_pair's_order": {"agree": 1, "disagree": 0}, "mean_difference": 0.115, "mean_absolute_difference_as_percent_of_the_mean_size": 6.1, "mean_absolute_difference_in_changes_between_members_as_percent_of_their_mean_size": 250.0}}}, {"quantity": "the energy that passivation takes up, in eV, with atoms exchanged with their elements and the Fermi level at mid-gap in GaN", "methods_and_checks": ["Plane-wave PAW DFT, with waves that fade out about a cutoff of 510 eV and end at 561, the one k-point (¼, ¼, ¼) and 0.01 eV of Gaussian smearing. The meta-GGA r²SCAN and the screened hybrid HSE06 each relaxed all the atoms, at a fixed lattice. The learned potential PET-MAD proposed the forms. Each defect is in its lowest held charge, and a group such as OH is whole unless a note says otherwise. A layer's band edges are calculated apart, in the same functional on a k-mesh, and lined up by the potential at its inner atoms. They are the bulk material's, and lack a thin layer's confinement, though a monolayer's are those of the lone sheet. A crystal's have r²SCAN's shift from spin–orbit coupling, which nothing else has, and a glass's lie in the tails of its bands. Against 10 measured activation energies of H₂'s reaction with dangling bonds and of the H's loss, with zero-point terms, HSE06 was 0.35 eV off on average (16% of their size). That missed our marks, but beat predicting no change between like cases. The others' mean misses were: HISS 0.36 eV (17%), r²SCAN 0.39 eV (18%). At the Si and Ge of a channel, its barriers counted from H₂ in the gas were on average 0.33 eV too low (21%), and its energies to free an H atom 0.48 eV too high (18%). Some of the measured barriers count from H₂ dissolved in the oxide, which could move that first error by 0.1 eV (6%) either way. Those are all in Si, SiGe, SiC or SiO₂, and no other material's, passivant's or step's energy was checked. r²SCAN's anharmonic X–H stretches were on average 2.6% from 12 measured ones, some of them on free surfaces. That failed our check, as it did no better between like cases than predicting no change. Against 10 measured levels of dangling bonds at Si and SiC under SiO₂, HSE06 was 0.58 eV off on average (28% of the gap). That failed our check, as it did no better between like cases than predicting no change. On Si its +1/0 levels were on average 0.31 eV too low (28%), and its 0/−1 levels 0.13 eV too high (12%). On SiC those of a C adatom over a second-layer C, which may not be the measured centre, were 2.01 eV too high (62%). On the hollow site, which was tried afterwards, its +1/0 level was 0.43 eV too low (13%), and its 0/−1 level 0.92 eV too high (28%). Against 46 measured levels of main-group defects in bulk crystals, placed in the middle of such stacks' channels, HSE06 gave a value for 43, and was 0.13 eV off on average (7% of the gap). That missed our marks, but beat predicting no change between like cases. Against 24 measured levels of transition metals placed likewise, HSE06 was 0.18 eV off on average (13% of the gap). That passed our check. Against 9 measured levels in insulators, which are less surely assigned, HSE06 gave a value for 7, and was 0.54 eV off on average (8% of the insulator's calculated gap), mostly too low. That missed our marks, but beat predicting no change between like cases. Against 36 measured valence offsets at insulators, HSE06 was 0.73 eV off on average (36% of their size), mostly too low. That missed our marks, but beat predicting no change between like cases. HSE06's isotropic hyperfine couplings were a median of 22% from 9 measured ones. That missed our marks, but beat predicting no change between like cases. For Si₃N₄ on the polar faces of GaN, the HSE06 barrier for holes from amorphous Si₃N₄ into GaN, at its (0001) face, is 0.10 eV (23%) over the median of 4 laboratories' measurements, which span 1.6 eV. For Si₃N₄ on the polar faces of GaN, the HSE06 barrier for holes from GaN into amorphous Si₃N₄, at its (000-1) face, is 0.51 eV (11% of the latter layer's calculated gap) under the median of 2 laboratories' measurements. At the nitride's K centre (a dangling bond on Si with three N behind it), HSE06 had the neutral's spin on that Si, as measured, at 6 of 6 sites, and the measured negative U at 2 of 6 sites (with no value at 1). The mean of its two levels was 1.22 eV too low (27% of the gap). This is no independent check. "], "members": [{"member": "F", "note": "At mid-gap HSE06 has the charge 0 when bare, and −2 with the passivant. The stack was built round an H atom at this site, so a larger passivant may have less room than one that was there as the insulator grew. In HSE06's charge +1 the passivant has left the defect's own atoms, and bonds to Si216. In HSE06's charge 0 the passivant has left the defect's own atoms, and bonds to Si216. In HSE06's charge −1 the passivant has left the defect's own atoms, and bonds to Si216. In HSE06's charge −2 the passivant has left the defect's own atoms, and bonds to Si216. Bare: In HSE06's charge +1 every held start rebonded, so that the defect left the site at which it was made, or spread into the glass. A level to a charge that stayed includes that rearrangement, which needn't be undone when the carrier returns. Bare: In HSE06's charge +1 the defect's rebonding has left Si221 short of a bond, about 4 Å away and 1.0 Å into the amorphous Si₃N₄ from interface 2, the N face, (000-1), of GaN under Si₃N₄. A carrier on such an atom counts as staying at the defect, but the place given and the model of the images don't follow it there. With the passivant: In HSE06's charge +1, 0, −1 and −2 every held start rebonded, so that the defect left the site at which it was made, or spread into the glass. With the passivant: In HSE06's charge −2 one of the stack's own H atoms has left its bond (N155–H156), which makes another defect. Its energy and levels include that reaction.", "HSE06": -3.86, "HISS": -4.19, "r²SCAN": -4.18}, {"member": "H", "note": "At the valence edge the capped site is only metastable, as HSE06 puts it 2.56 eV over the bare defect and a separate proton. The energies given are the capped site's, and no form with the H as a proton beside the bare defect is counted. Bare: In HSE06's charge +1 every held start rebonded, so that the defect left the site at which it was made, or spread into the glass. A level to a charge that stayed includes that rearrangement, which needn't be undone when the carrier returns. Bare: In HSE06's charge +1 the defect's rebonding has left Si221 short of a bond, about 4 Å away and 1.0 Å into the amorphous Si₃N₄ from interface 2, the N face, (000-1), of GaN under Si₃N₄. A carrier on such an atom counts as staying at the defect, but the place given and the model of the images don't follow it there. ", "HSE06": -2.15, "HISS": -2.25, "r²SCAN": -1.93}], "agreement": {"margin": 0.05, "all methods": {"on_each_member's_sign": {"agree": 2, "disagree": 0}, "on_each_pair's_order": {"agree": 1, "disagree": 0}}, "HISS against HSE06": {"on_each_member's_sign": {"agree": 2, "disagree": 0}, "on_each_pair's_order": {"agree": 1, "disagree": 0}, "mean_difference": -0.215, "mean_absolute_difference_as_percent_of_the_mean_size": 7.2, "mean_absolute_difference_in_changes_between_members_as_percent_of_their_mean_size": 13.5}, "r²SCAN against HSE06": {"on_each_member's_sign": {"agree": 2, "disagree": 0}, "on_each_pair's_order": {"agree": 1, "disagree": 0}, "mean_difference": -0.05, "mean_absolute_difference_as_percent_of_the_mean_size": 9.0, "mean_absolute_difference_in_changes_between_members_as_percent_of_their_mean_size": 31.6}}}]}